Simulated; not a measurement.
{"formula": "NaAgTcCl6", "space_group": "P-31c", "property": "magnetic ordering temperature, exchange couplings and magnons", "method": {"name": "r²SCAN fit to collinear orders' energies, with a classical Monte Carlo", "program": "The DFT code and UppASD 6.0.2", "known_error": "On insulators in our tests, it came within a quarter of the measured ordering temperature for 8 of 17, and was mostly too high."}, "notes": ["These values belong to the calculated collinear order, which may well not be the real one, and another order would have others.", "The couplings are from the energies of collinear orders, with the relaxed crystal held. 9 runs were made, in cells of up to 36 atoms. The k-meshes have 12 to 32 points.", "The model leaves out anisotropy, which can hold a collinear order against a small gain.", "The Curie–Weiss temperature is much rougher than an ordering temperature, and can have the wrong sign where couplings compete.", "A coupling's neighbours are the number of such pairs that an atom of its first site has, on average.", "With the same couplings, quantum spins S would have mean-field and Curie–Weiss temperatures (S + 1)/S times as large as these classical ones.", "The remaining notes are on the crystal's structure and ground state.", "r²SCAN can choose the wrong magnetic order, or give one to a crystal that really has none."], "caution": "Some of these results are doubtful; see the notes after them.", "structure": {"cell": {"a": 6.592, "c": 11.436}, "sites": [["Na", "2c", "1/3", "2/3", 0.25], ["Ag", "2b", 0, 0, 0], ["Tc", "2d", "2/3", "1/3", 0.25], ["Cl", "12i", 0.0421, 0.3719, 0.6294]], "relaxed_in": "r²SCAN", "starting_structure": "a calculated one from the Alexandria database"}, "values": {"neel_temperature_K": null, "mean_field_temperature_K": null, "curie_weiss_temperature_K": -22, "model_keeps_the_order": false, "magnon_bandwidth_meV": null, "mean_spins_with_what_they_induce_μB": {"Tc": 3.0}, "chief_couplings": [{"pair": "Tc–Tc", "distance_Å": 6.59, "neighbours": 6, "spins": "67% opposed", "J_meV": -0.8}, {"pair": "Tc–Tc", "distance_Å": 6.87, "neighbours": 6, "spins": "33% opposed", "J_meV": -0.16}]}, "ground_state": {"method": "r²SCAN", "program": "dft", "energy_above_hull_meV_per_atom": 14, "magnetic_order": "antiferromagnetic"}, "notes_on_the_results": {"notes": ["They are fitted to E = −Σ J e·e over pairs of unit vectors, so a positive J favours parallel spins. There are 2 couplings, out to 6.9 Å, which take in those of longer bonds. The fit misses the energies by 0.19 meV per spin, where those energies span 3.8 meV per spin. So large a misfit could hide weak couplings that matter, so the results are rough.", "All of one atom's couplings add up to: Tc +1.29 meV. In such a sum each counts as positive where it favours this order. In the model, parallel spins lie 3.5 meV per spin above this order, with the structure held.", "Cooled in UppASD, the model ends in a spiral or canted state, 0.57 meV per spin below this order. That gain is 47.0% of the cooled state's energy. In that state the Tc–Tc pairs at 6.59 Å that are parallel in this order have a mean cosine of −0.60, and the Tc–Tc pairs at 6.59 Å that are opposed in this order have a mean cosine of −0.44.", "In a classical Monte Carlo (UppASD) the cooled state orders at 3.0 K, against 9.3 K in mean field. Since that state isn't the collinear order that was calculated, neither of its temperatures is given as a value.", "The remaining notes are on the crystal's structure and ground state.", "Without a U, the gap in r²SCAN of a compound with moments on an open d shell can be several times too narrow."]}, "run_times": {"this_property": ["r²SCAN single point, 7 runs (36 atoms, spin-polarised): from 12 s (16 k-points) to 30 s (12 k-points) on 16 vCPUs (Intel Xeon), summing to 2.4 min.", "r²SCAN single point, 2 runs (18 atoms, 32 k-points, spin-polarised): 21 to 24 s each on 4 vCPUs (Intel Xeon).", "UppASD, classical Heisenberg Monte Carlo temperature scan with the model's ground state (4 spins and 24 couplings per cell, supercells of some thousands of spins): 58 s on 16 vCPUs (AMD EPYC).", "Together these used 56 vCPU-minutes."]}}